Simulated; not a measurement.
{"series": "the vacancy at site 85 in a stack of HfO₂/SiO₂ on Si(001), and in stacks of the same bonding, by the high-κ layer's share of Zr", "what_changes": "the high-κ layer's share of Zr", "about": "These values are gathered from the members' own records, and the series may have further members that aren't given here. A pair of members is compared in the methods that have both. The methods disagree on it if two put it in opposite orders, each by more than any stated margin, and it's otherwise too close to tell if one is within that margin. Signs are counted likewise. A percentage is null where the mean size is within the margin. Agreement between methods doesn't show that they're right.", "quantities": [{"quantity": "the level +2/+1, in eV over the valence edge that each member names", "methods_and_checks": ["Plane-wave PAW DFT, with waves that fade out about a cutoff of 510 eV and end at 561, the one k-point (¼, ¼, ¼) and 0.01 eV of Gaussian smearing. The meta-GGA r²SCAN and the screened hybrid HSE06 each relaxed all the atoms, at a fixed lattice. Each cell is a periodic stack of 200 to 350 atoms or so, and a charge's images are corrected for in a model of layered dielectrics. Each charge has the lowest form that a search found near that site with the charge kept at the defect. Where a level lies outside the stack's gap, one of its charges is only metastable, and may lie several eV over a form that gives its carrier to the bands. A layer's band edges are calculated apart, in the same functional on a k-mesh, and lined up by the potential at its inner atoms. They are the bulk material's, and lack a thin layer's confinement, though a monolayer's are those of the lone sheet. A crystal's have r²SCAN's shift from spin–orbit coupling, which nothing else has, and a glass's lie in the tails of its bands. Against 10 measured levels of dangling bonds at Si and SiC under SiO₂, HSE06 was 0.58 eV off on average (28% of the gap). That failed our check, as it did no better between like cases than predicting no change. On Si its +1/0 levels were on average 0.31 eV too low (28%), and its 0/−1 levels 0.13 eV too high (12%). On SiC those of a C adatom over a second-layer C, which may not be the measured centre, were 2.01 eV too high (62%). Against 46 measured levels of main-group defects in bulk crystals, placed in the middle of such stacks' channels, HSE06 gave a value for 43, and was 0.13 eV off on average (7% of the gap). That missed our marks, but beat predicting no change between like cases. Against 24 measured levels of transition metals placed likewise, HSE06 was 0.18 eV off on average (13% of the gap). That passed our check. Against 9 measured levels in insulators, which are less surely assigned, HSE06 gave a value for 7, and was 0.54 eV off on average (8% of the insulator's calculated gap), mostly too low. That missed our marks, but beat predicting no change between like cases. Against 36 measured valence offsets at insulators, HSE06 was 0.73 eV off on average (36% of their size), mostly too low. That missed our marks, but beat predicting no change between like cases. HSE06's isotropic hyperfine couplings were a median of 22% from 9 measured ones. That missed our marks, but beat predicting no change between like cases."], "members": [{"member": "0%: a vacancy of Si, 1.7 Å into the Si from interface 1, the upper (001) face of Si under SiO₂ (at Si85, which was bonded to four Si), from the valence edge of Si", "note": "In r²SCAN charge +1 lies 0.70 eV lower, by its relaxation alone, once the defect has moved to a site nearby, which isn't counted here. In HSE06's charge +2 and +1 a neighbouring O has moved into the vacant site and left its own, which makes another defect. So a level between such a charge and another joins two different defects. In HSE06 these atoms have left their sites in the clean stack, by up to 2.6 Å: in charge +1, O97; in charge 0, −1 and −2, O99. The energies and levels of such a charge include that rearrangement. A cell of twice the area moves HSE06's energy of charge −2 by +0.26 eV, so the values aren't converged to better than that.", "HSE06": -0.04, "HISS": 0.0, "TASK": -0.11}, {"member": "48%: a vacancy of Si, 1.7 Å into the Si from interface 1, the upper (001) face of Si under SiO₂ (at Si85, which was bonded to four Si), from the valence edge of Si", "note": "In HSE06 these two charges are never the lowest together. In r²SCAN charge +1 lies 0.71 eV lower, by its relaxation alone, once the defect has moved to a site nearby, which isn't counted here. In r²SCAN charge −2 lies 0.50 eV lower, by its relaxation alone, once the defect has moved to a site nearby, which isn't counted here. In HSE06's charge +2 and +1 a neighbouring O has moved into the vacant site and left its own, which makes another defect. So a level between such a charge and another joins two different defects. In HSE06 these atoms have left their sites in the clean stack, by up to 4.2 Å: in charge +1, 0, −1 and −2, O97. The energies and levels of such a charge include that rearrangement. In charge −2 the atoms ended in different forms in HSE06 and r²SCAN, so part of their difference is one of structure. A cell of twice the area moves HSE06's energy of charge −2 by +0.21 eV, so the values aren't converged to better than that.", "HSE06": -0.04, "HISS": 0.01, "TASK": -0.12}, {"member": "100%: a vacancy of Si, 1.7 Å into the Si from interface 1, the upper (001) face of Si under SiO₂ (at Si85, which was bonded to four Si), from the valence edge of Si", "note": "In r²SCAN charge +1 lies 0.70 eV lower, by its relaxation alone, once the defect has moved to a site nearby, which isn't counted here. In r²SCAN charge −2 lies 0.50 eV lower, by its relaxation alone, once the defect has moved to a site nearby, which isn't counted here. In HSE06's charge +2 and +1 a neighbouring O has moved into the vacant site and left its own, which makes another defect. So a level between such a charge and another joins two different defects. In HSE06 these atoms have left their sites in the clean stack, by up to 2.6 Å: in charge +1, O97; in charge 0, −1 and −2, O99. The energies and levels of such a charge include that rearrangement. In charge −2 the atoms ended in different forms in HSE06 and r²SCAN, so part of their difference is one of structure. A cell of twice the area moves HSE06's energy of charge −2 by +0.27 eV, so the values aren't converged to better than that.", "HSE06": -0.03, "HISS": 0.02, "TASK": -0.11}], "agreement": {"margin": 0.05, "HISS against HSE06": {"on_each_member's_sign": {"agree": 0, "disagree": 0, "too_close_to_tell": 3}, "on_each_pair's_order": {"agree": 0, "disagree": 0, "too_close_to_tell": 3}, "mean_difference": 0.0467, "mean_absolute_difference_as_percent_of_the_mean_size": null, "mean_absolute_difference_in_changes_between_members_as_percent_of_their_mean_size": null}, "TASK against HSE06": {"on_each_member's_sign": {"agree": 0, "disagree": 0, "too_close_to_tell": 3}, "on_each_pair's_order": {"agree": 0, "disagree": 0, "too_close_to_tell": 3}, "mean_difference": -0.0767, "mean_absolute_difference_as_percent_of_the_mean_size": null, "mean_absolute_difference_in_changes_between_members_as_percent_of_their_mean_size": null}}}, {"quantity": "the level +1/0, in eV over the valence edge that each member names", "methods_and_checks": ["Plane-wave PAW DFT, with waves that fade out about a cutoff of 510 eV and end at 561, the one k-point (¼, ¼, ¼) and 0.01 eV of Gaussian smearing. The meta-GGA r²SCAN and the screened hybrid HSE06 each relaxed all the atoms, at a fixed lattice. Each cell is a periodic stack of 200 to 350 atoms or so, and a charge's images are corrected for in a model of layered dielectrics. Each charge has the lowest form that a search found near that site with the charge kept at the defect. Where a level lies outside the stack's gap, one of its charges is only metastable, and may lie several eV over a form that gives its carrier to the bands. A layer's band edges are calculated apart, in the same functional on a k-mesh, and lined up by the potential at its inner atoms. They are the bulk material's, and lack a thin layer's confinement, though a monolayer's are those of the lone sheet. A crystal's have r²SCAN's shift from spin–orbit coupling, which nothing else has, and a glass's lie in the tails of its bands. Against 10 measured levels of dangling bonds at Si and SiC under SiO₂, HSE06 was 0.58 eV off on average (28% of the gap). That failed our check, as it did no better between like cases than predicting no change. On Si its +1/0 levels were on average 0.31 eV too low (28%), and its 0/−1 levels 0.13 eV too high (12%). On SiC those of a C adatom over a second-layer C, which may not be the measured centre, were 2.01 eV too high (62%). Against 46 measured levels of main-group defects in bulk crystals, placed in the middle of such stacks' channels, HSE06 gave a value for 43, and was 0.13 eV off on average (7% of the gap). That missed our marks, but beat predicting no change between like cases. Against 24 measured levels of transition metals placed likewise, HSE06 was 0.18 eV off on average (13% of the gap). That passed our check. Against 9 measured levels in insulators, which are less surely assigned, HSE06 gave a value for 7, and was 0.54 eV off on average (8% of the insulator's calculated gap), mostly too low. That missed our marks, but beat predicting no change between like cases. Against 36 measured valence offsets at insulators, HSE06 was 0.73 eV off on average (36% of their size), mostly too low. That missed our marks, but beat predicting no change between like cases. HSE06's isotropic hyperfine couplings were a median of 22% from 9 measured ones. That missed our marks, but beat predicting no change between like cases."], "members": [{"member": "0%: a vacancy of Si, 1.7 Å into the Si from interface 1, the upper (001) face of Si under SiO₂ (at Si85, which was bonded to four Si), from the valence edge of Si", "note": "In r²SCAN charge +1 lies 0.70 eV lower, by its relaxation alone, once the defect has moved to a site nearby, which isn't counted here. In HSE06's charge +2 and +1 a neighbouring O has moved into the vacant site and left its own, which makes another defect. So a level between such a charge and another joins two different defects. In HSE06 these atoms have left their sites in the clean stack, by up to 2.6 Å: in charge +1, O97; in charge 0, −1 and −2, O99. The energies and levels of such a charge include that rearrangement. A cell of twice the area moves HSE06's energy of charge −2 by +0.26 eV, so the values aren't converged to better than that.", "HSE06": 0.39, "HISS": 0.73, "TASK": 0.08, "r²SCAN": 0.04}, {"member": "48%: a vacancy of Si, 1.7 Å into the Si from interface 1, the upper (001) face of Si under SiO₂ (at Si85, which was bonded to four Si), from the valence edge of Si", "note": "In HSE06 these two charges are never the lowest together. In r²SCAN charge +1 lies 0.71 eV lower, by its relaxation alone, once the defect has moved to a site nearby, which isn't counted here. In r²SCAN charge −2 lies 0.50 eV lower, by its relaxation alone, once the defect has moved to a site nearby, which isn't counted here. In HSE06's charge +2 and +1 a neighbouring O has moved into the vacant site and left its own, which makes another defect. So a level between such a charge and another joins two different defects. In HSE06 these atoms have left their sites in the clean stack, by up to 4.2 Å: in charge +1, 0, −1 and −2, O97. The energies and levels of such a charge include that rearrangement. In charge −2 the atoms ended in different forms in HSE06 and r²SCAN, so part of their difference is one of structure. A cell of twice the area moves HSE06's energy of charge −2 by +0.21 eV, so the values aren't converged to better than that.", "HSE06": -0.15, "HISS": 0.16, "TASK": -0.74, "r²SCAN": -0.41}, {"member": "100%: a vacancy of Si, 1.7 Å into the Si from interface 1, the upper (001) face of Si under SiO₂ (at Si85, which was bonded to four Si), from the valence edge of Si", "note": "In r²SCAN charge +1 lies 0.70 eV lower, by its relaxation alone, once the defect has moved to a site nearby, which isn't counted here. In r²SCAN charge −2 lies 0.50 eV lower, by its relaxation alone, once the defect has moved to a site nearby, which isn't counted here. In HSE06's charge +2 and +1 a neighbouring O has moved into the vacant site and left its own, which makes another defect. So a level between such a charge and another joins two different defects. In HSE06 these atoms have left their sites in the clean stack, by up to 2.6 Å: in charge +1, O97; in charge 0, −1 and −2, O99. The energies and levels of such a charge include that rearrangement. In charge −2 the atoms ended in different forms in HSE06 and r²SCAN, so part of their difference is one of structure. A cell of twice the area moves HSE06's energy of charge −2 by +0.27 eV, so the values aren't converged to better than that.", "HSE06": 0.37, "HISS": 0.7, "TASK": 0.1, "r²SCAN": 0.04}], "agreement": {"margin": 0.05, "HISS against HSE06": {"on_each_member's_sign": {"agree": 2, "disagree": 1}, "on_each_pair's_order": {"agree": 2, "disagree": 0, "too_close_to_tell": 1}, "mean_difference": 0.327, "mean_absolute_difference_as_percent_of_the_mean_size": 107.7, "mean_absolute_difference_in_changes_between_members_as_percent_of_their_mean_size": 5.6}, "TASK against HSE06": {"on_each_member's_sign": {"agree": 3, "disagree": 0}, "on_each_pair's_order": {"agree": 2, "disagree": 0, "too_close_to_tell": 1}, "mean_difference": -0.39, "mean_absolute_difference_as_percent_of_the_mean_size": 128.6, "mean_absolute_difference_in_changes_between_members_as_percent_of_their_mean_size": 59.3}, "r²SCAN against HSE06": {"on_each_member's_sign": {"agree": 1, "disagree": 0, "too_close_to_tell": 2}, "on_each_pair's_order": {"agree": 2, "disagree": 0, "too_close_to_tell": 1}, "mean_difference": -0.313, "mean_absolute_difference_as_percent_of_the_mean_size": 103.3, "mean_absolute_difference_in_changes_between_members_as_percent_of_their_mean_size": 16.7}}}, {"quantity": "the level 0/−1, in eV over the valence edge that each member names", "methods_and_checks": ["Plane-wave PAW DFT, with waves that fade out about a cutoff of 510 eV and end at 561, the one k-point (¼, ¼, ¼) and 0.01 eV of Gaussian smearing. The meta-GGA r²SCAN and the screened hybrid HSE06 each relaxed all the atoms, at a fixed lattice. Each cell is a periodic stack of 200 to 350 atoms or so, and a charge's images are corrected for in a model of layered dielectrics. Each charge has the lowest form that a search found near that site with the charge kept at the defect. Where a level lies outside the stack's gap, one of its charges is only metastable, and may lie several eV over a form that gives its carrier to the bands. A layer's band edges are calculated apart, in the same functional on a k-mesh, and lined up by the potential at its inner atoms. They are the bulk material's, and lack a thin layer's confinement, though a monolayer's are those of the lone sheet. A crystal's have r²SCAN's shift from spin–orbit coupling, which nothing else has, and a glass's lie in the tails of its bands. Against 10 measured levels of dangling bonds at Si and SiC under SiO₂, HSE06 was 0.58 eV off on average (28% of the gap). That failed our check, as it did no better between like cases than predicting no change. On Si its +1/0 levels were on average 0.31 eV too low (28%), and its 0/−1 levels 0.13 eV too high (12%). On SiC those of a C adatom over a second-layer C, which may not be the measured centre, were 2.01 eV too high (62%). Against 46 measured levels of main-group defects in bulk crystals, placed in the middle of such stacks' channels, HSE06 gave a value for 43, and was 0.13 eV off on average (7% of the gap). That missed our marks, but beat predicting no change between like cases. Against 24 measured levels of transition metals placed likewise, HSE06 was 0.18 eV off on average (13% of the gap). That passed our check. Against 9 measured levels in insulators, which are less surely assigned, HSE06 gave a value for 7, and was 0.54 eV off on average (8% of the insulator's calculated gap), mostly too low. That missed our marks, but beat predicting no change between like cases. Against 36 measured valence offsets at insulators, HSE06 was 0.73 eV off on average (36% of their size), mostly too low. That missed our marks, but beat predicting no change between like cases. HSE06's isotropic hyperfine couplings were a median of 22% from 9 measured ones. That missed our marks, but beat predicting no change between like cases."], "members": [{"member": "0%: a vacancy of Si, 1.7 Å into the Si from interface 1, the upper (001) face of Si under SiO₂ (at Si85, which was bonded to four Si), from the valence edge of Si", "note": "In r²SCAN charge +1 lies 0.70 eV lower, by its relaxation alone, once the defect has moved to a site nearby, which isn't counted here. In HSE06's charge +2 and +1 a neighbouring O has moved into the vacant site and left its own, which makes another defect. So a level between such a charge and another joins two different defects. In HSE06 these atoms have left their sites in the clean stack, by up to 2.6 Å: in charge +1, O97; in charge 0, −1 and −2, O99. The energies and levels of such a charge include that rearrangement. A cell of twice the area moves HSE06's energy of charge −2 by +0.26 eV, so the values aren't converged to better than that.", "HSE06": 0.65, "HISS": 0.84, "TASK": 0.47, "r²SCAN": 0.39}, {"member": "48%: a vacancy of Si, 1.7 Å into the Si from interface 1, the upper (001) face of Si under SiO₂ (at Si85, which was bonded to four Si), from the valence edge of Si", "note": "In HSE06 these two charges are never the lowest together. In r²SCAN charge +1 lies 0.71 eV lower, by its relaxation alone, once the defect has moved to a site nearby, which isn't counted here. In r²SCAN charge −2 lies 0.50 eV lower, by its relaxation alone, once the defect has moved to a site nearby, which isn't counted here. In HSE06's charge +2 and +1 a neighbouring O has moved into the vacant site and left its own, which makes another defect. So a level between such a charge and another joins two different defects. In HSE06 these atoms have left their sites in the clean stack, by up to 4.2 Å: in charge +1, 0, −1 and −2, O97. The energies and levels of such a charge include that rearrangement. In charge −2 the atoms ended in different forms in HSE06 and r²SCAN, so part of their difference is one of structure. A cell of twice the area moves HSE06's energy of charge −2 by +0.21 eV, so the values aren't converged to better than that.", "HSE06": 1.34, "HISS": 1.53, "TASK": 1.74, "r²SCAN": 1.04}, {"member": "100%: a vacancy of Si, 1.7 Å into the Si from interface 1, the upper (001) face of Si under SiO₂ (at Si85, which was bonded to four Si), from the valence edge of Si", "note": "In r²SCAN charge +1 lies 0.70 eV lower, by its relaxation alone, once the defect has moved to a site nearby, which isn't counted here. In r²SCAN charge −2 lies 0.50 eV lower, by its relaxation alone, once the defect has moved to a site nearby, which isn't counted here. In HSE06's charge +2 and +1 a neighbouring O has moved into the vacant site and left its own, which makes another defect. So a level between such a charge and another joins two different defects. In HSE06 these atoms have left their sites in the clean stack, by up to 2.6 Å: in charge +1, O97; in charge 0, −1 and −2, O99. The energies and levels of such a charge include that rearrangement. In charge −2 the atoms ended in different forms in HSE06 and r²SCAN, so part of their difference is one of structure. A cell of twice the area moves HSE06's energy of charge −2 by +0.27 eV, so the values aren't converged to better than that.", "HSE06": 0.65, "HISS": 0.84, "TASK": 0.47, "r²SCAN": 0.38}], "agreement": {"margin": 0.05, "HISS against HSE06": {"on_each_member's_sign": {"agree": 3, "disagree": 0}, "on_each_pair's_order": {"agree": 2, "disagree": 0, "too_close_to_tell": 1}, "mean_difference": 0.19, "mean_absolute_difference_as_percent_of_the_mean_size": 21.6, "mean_absolute_difference_in_changes_between_members_as_percent_of_their_mean_size": 0.0}, "TASK against HSE06": {"on_each_member's_sign": {"agree": 3, "disagree": 0}, "on_each_pair's_order": {"agree": 2, "disagree": 0, "too_close_to_tell": 1}, "mean_difference": 0.0133, "mean_absolute_difference_as_percent_of_the_mean_size": 28.8, "mean_absolute_difference_in_changes_between_members_as_percent_of_their_mean_size": 84.1}, "r²SCAN against HSE06": {"on_each_member's_sign": {"agree": 3, "disagree": 0}, "on_each_pair's_order": {"agree": 2, "disagree": 0, "too_close_to_tell": 1}, "mean_difference": -0.277, "mean_absolute_difference_as_percent_of_the_mean_size": 31.4, "mean_absolute_difference_in_changes_between_members_as_percent_of_their_mean_size": 5.8}}}, {"quantity": "the level −1/−2, in eV over the valence edge that each member names", "methods_and_checks": ["Plane-wave PAW DFT, with waves that fade out about a cutoff of 510 eV and end at 561, the one k-point (¼, ¼, ¼) and 0.01 eV of Gaussian smearing. The meta-GGA r²SCAN and the screened hybrid HSE06 each relaxed all the atoms, at a fixed lattice. Each cell is a periodic stack of 200 to 350 atoms or so, and a charge's images are corrected for in a model of layered dielectrics. Each charge has the lowest form that a search found near that site with the charge kept at the defect. Where a level lies outside the stack's gap, one of its charges is only metastable, and may lie several eV over a form that gives its carrier to the bands. A layer's band edges are calculated apart, in the same functional on a k-mesh, and lined up by the potential at its inner atoms. They are the bulk material's, and lack a thin layer's confinement, though a monolayer's are those of the lone sheet. A crystal's have r²SCAN's shift from spin–orbit coupling, which nothing else has, and a glass's lie in the tails of its bands. Against 10 measured levels of dangling bonds at Si and SiC under SiO₂, HSE06 was 0.58 eV off on average (28% of the gap). That failed our check, as it did no better between like cases than predicting no change. On Si its +1/0 levels were on average 0.31 eV too low (28%), and its 0/−1 levels 0.13 eV too high (12%). On SiC those of a C adatom over a second-layer C, which may not be the measured centre, were 2.01 eV too high (62%). Against 46 measured levels of main-group defects in bulk crystals, placed in the middle of such stacks' channels, HSE06 gave a value for 43, and was 0.13 eV off on average (7% of the gap). That missed our marks, but beat predicting no change between like cases. Against 24 measured levels of transition metals placed likewise, HSE06 was 0.18 eV off on average (13% of the gap). That passed our check. Against 9 measured levels in insulators, which are less surely assigned, HSE06 gave a value for 7, and was 0.54 eV off on average (8% of the insulator's calculated gap), mostly too low. That missed our marks, but beat predicting no change between like cases. Against 36 measured valence offsets at insulators, HSE06 was 0.73 eV off on average (36% of their size), mostly too low. That missed our marks, but beat predicting no change between like cases. HSE06's isotropic hyperfine couplings were a median of 22% from 9 measured ones. That missed our marks, but beat predicting no change between like cases."], "members": [{"member": "0%: a vacancy of Si, 1.7 Å into the Si from interface 1, the upper (001) face of Si under SiO₂ (at Si85, which was bonded to four Si), from the valence edge of Si", "note": "In r²SCAN charge +1 lies 0.70 eV lower, by its relaxation alone, once the defect has moved to a site nearby, which isn't counted here. In HSE06's charge +2 and +1 a neighbouring O has moved into the vacant site and left its own, which makes another defect. So a level between such a charge and another joins two different defects. In HSE06 these atoms have left their sites in the clean stack, by up to 2.6 Å: in charge +1, O97; in charge 0, −1 and −2, O99. The energies and levels of such a charge include that rearrangement. A cell of twice the area moves HSE06's energy of charge −2 by +0.26 eV, so the values aren't converged to better than that.", "HSE06": 1.18, "HISS": 1.53, "TASK": 1.09, "r²SCAN": 0.93}, {"member": "48%: a vacancy of Si, 1.7 Å into the Si from interface 1, the upper (001) face of Si under SiO₂ (at Si85, which was bonded to four Si), from the valence edge of Si", "note": "In HSE06 these two charges are never the lowest together. In r²SCAN charge +1 lies 0.71 eV lower, by its relaxation alone, once the defect has moved to a site nearby, which isn't counted here. In r²SCAN charge −2 lies 0.50 eV lower, by its relaxation alone, once the defect has moved to a site nearby, which isn't counted here. In HSE06's charge +2 and +1 a neighbouring O has moved into the vacant site and left its own, which makes another defect. So a level between such a charge and another joins two different defects. In HSE06 these atoms have left their sites in the clean stack, by up to 4.2 Å: in charge +1, 0, −1 and −2, O97. The energies and levels of such a charge include that rearrangement. In charge −2 the atoms ended in different forms in HSE06 and r²SCAN, so part of their difference is one of structure. A cell of twice the area moves HSE06's energy of charge −2 by +0.21 eV, so the values aren't converged to better than that.", "HSE06": 1.14, "HISS": 1.53, "TASK": 0.92}, {"member": "100%: a vacancy of Si, 1.7 Å into the Si from interface 1, the upper (001) face of Si under SiO₂ (at Si85, which was bonded to four Si), from the valence edge of Si", "note": "In r²SCAN charge +1 lies 0.70 eV lower, by its relaxation alone, once the defect has moved to a site nearby, which isn't counted here. In r²SCAN charge −2 lies 0.50 eV lower, by its relaxation alone, once the defect has moved to a site nearby, which isn't counted here. In HSE06's charge +2 and +1 a neighbouring O has moved into the vacant site and left its own, which makes another defect. So a level between such a charge and another joins two different defects. In HSE06 these atoms have left their sites in the clean stack, by up to 2.6 Å: in charge +1, O97; in charge 0, −1 and −2, O99. The energies and levels of such a charge include that rearrangement. In charge −2 the atoms ended in different forms in HSE06 and r²SCAN, so part of their difference is one of structure. A cell of twice the area moves HSE06's energy of charge −2 by +0.27 eV, so the values aren't converged to better than that.", "HSE06": 1.18, "HISS": 1.53, "TASK": 1.1}]}, {"quantity": "the formation energy of charge +2, in eV, with atoms exchanged with their elements and the Fermi level at the valence edge that each member names", "methods_and_checks": ["Plane-wave PAW DFT, with waves that fade out about a cutoff of 510 eV and end at 561, the one k-point (¼, ¼, ¼) and 0.01 eV of Gaussian smearing. The meta-GGA r²SCAN and the screened hybrid HSE06 each relaxed all the atoms, at a fixed lattice. Each cell is a periodic stack of 200 to 350 atoms or so, and a charge's images are corrected for in a model of layered dielectrics. Each charge has the lowest form that a search found near that site with the charge kept at the defect. Where a level lies outside the stack's gap, one of its charges is only metastable, and may lie several eV over a form that gives its carrier to the bands. A layer's band edges are calculated apart, in the same functional on a k-mesh, and lined up by the potential at its inner atoms. They are the bulk material's, and lack a thin layer's confinement, though a monolayer's are those of the lone sheet. A crystal's have r²SCAN's shift from spin–orbit coupling, which nothing else has, and a glass's lie in the tails of its bands. Against 10 measured levels of dangling bonds at Si and SiC under SiO₂, HSE06 was 0.58 eV off on average (28% of the gap). That failed our check, as it did no better between like cases than predicting no change. On Si its +1/0 levels were on average 0.31 eV too low (28%), and its 0/−1 levels 0.13 eV too high (12%). On SiC those of a C adatom over a second-layer C, which may not be the measured centre, were 2.01 eV too high (62%). Against 46 measured levels of main-group defects in bulk crystals, placed in the middle of such stacks' channels, HSE06 gave a value for 43, and was 0.13 eV off on average (7% of the gap). That missed our marks, but beat predicting no change between like cases. Against 24 measured levels of transition metals placed likewise, HSE06 was 0.18 eV off on average (13% of the gap). That passed our check. Against 9 measured levels in insulators, which are less surely assigned, HSE06 gave a value for 7, and was 0.54 eV off on average (8% of the insulator's calculated gap), mostly too low. That missed our marks, but beat predicting no change between like cases. Against 36 measured valence offsets at insulators, HSE06 was 0.73 eV off on average (36% of their size), mostly too low. That missed our marks, but beat predicting no change between like cases. HSE06's isotropic hyperfine couplings were a median of 22% from 9 measured ones. That missed our marks, but beat predicting no change between like cases."], "members": [{"member": "0%: a vacancy of Si, 1.7 Å into the Si from interface 1, the upper (001) face of Si under SiO₂ (at Si85, which was bonded to four Si), from the valence edge of Si", "note": "In r²SCAN charge +1 lies 0.70 eV lower, by its relaxation alone, once the defect has moved to a site nearby, which isn't counted here. In HSE06's charge +2 and +1 a neighbouring O has moved into the vacant site and left its own, which makes another defect. So a level between such a charge and another joins two different defects. In HSE06 these atoms have left their sites in the clean stack, by up to 2.6 Å: in charge +1, O97; in charge 0, −1 and −2, O99. The energies and levels of such a charge include that rearrangement. A cell of twice the area moves HSE06's energy of charge −2 by +0.26 eV, so the values aren't converged to better than that.", "HSE06": 3.18, "HISS": 3.22}, {"member": "48%: a vacancy of Si, 1.7 Å into the Si from interface 1, the upper (001) face of Si under SiO₂ (at Si85, which was bonded to four Si), from the valence edge of Si", "note": "In r²SCAN charge +1 lies 0.71 eV lower, by its relaxation alone, once the defect has moved to a site nearby, which isn't counted here. In r²SCAN charge −2 lies 0.50 eV lower, by its relaxation alone, once the defect has moved to a site nearby, which isn't counted here. In HSE06's charge +2 and +1 a neighbouring O has moved into the vacant site and left its own, which makes another defect. So a level between such a charge and another joins two different defects. In HSE06 these atoms have left their sites in the clean stack, by up to 4.2 Å: in charge +1, 0, −1 and −2, O97. The energies and levels of such a charge include that rearrangement. In charge −2 the atoms ended in different forms in HSE06 and r²SCAN, so part of their difference is one of structure. A cell of twice the area moves HSE06's energy of charge −2 by +0.21 eV, so the values aren't converged to better than that.", "HSE06": 3.18, "HISS": 3.21}, {"member": "100%: a vacancy of Si, 1.7 Å into the Si from interface 1, the upper (001) face of Si under SiO₂ (at Si85, which was bonded to four Si), from the valence edge of Si", "note": "In r²SCAN charge +1 lies 0.70 eV lower, by its relaxation alone, once the defect has moved to a site nearby, which isn't counted here. In r²SCAN charge −2 lies 0.50 eV lower, by its relaxation alone, once the defect has moved to a site nearby, which isn't counted here. In HSE06's charge +2 and +1 a neighbouring O has moved into the vacant site and left its own, which makes another defect. So a level between such a charge and another joins two different defects. In HSE06 these atoms have left their sites in the clean stack, by up to 2.6 Å: in charge +1, O97; in charge 0, −1 and −2, O99. The energies and levels of such a charge include that rearrangement. In charge −2 the atoms ended in different forms in HSE06 and r²SCAN, so part of their difference is one of structure. A cell of twice the area moves HSE06's energy of charge −2 by +0.27 eV, so the values aren't converged to better than that.", "HSE06": 3.17, "HISS": 3.2}], "agreement": {"margin": 0.05, "HISS against HSE06": {"on_each_member's_sign": {"agree": 3, "disagree": 0}, "on_each_pair's_order": {"agree": 0, "disagree": 0, "too_close_to_tell": 3}, "mean_difference": 0.0333, "mean_absolute_difference_as_percent_of_the_mean_size": 1.0, "mean_absolute_difference_in_changes_between_members_as_percent_of_their_mean_size": null}}}, {"quantity": "the formation energy of charge +1, in eV, with atoms exchanged with their elements and the Fermi level at the valence edge that each member names", "methods_and_checks": ["Plane-wave PAW DFT, with waves that fade out about a cutoff of 510 eV and end at 561, the one k-point (¼, ¼, ¼) and 0.01 eV of Gaussian smearing. The meta-GGA r²SCAN and the screened hybrid HSE06 each relaxed all the atoms, at a fixed lattice. Each cell is a periodic stack of 200 to 350 atoms or so, and a charge's images are corrected for in a model of layered dielectrics. Each charge has the lowest form that a search found near that site with the charge kept at the defect. Where a level lies outside the stack's gap, one of its charges is only metastable, and may lie several eV over a form that gives its carrier to the bands. A layer's band edges are calculated apart, in the same functional on a k-mesh, and lined up by the potential at its inner atoms. They are the bulk material's, and lack a thin layer's confinement, though a monolayer's are those of the lone sheet. A crystal's have r²SCAN's shift from spin–orbit coupling, which nothing else has, and a glass's lie in the tails of its bands. Against 10 measured levels of dangling bonds at Si and SiC under SiO₂, HSE06 was 0.58 eV off on average (28% of the gap). That failed our check, as it did no better between like cases than predicting no change. On Si its +1/0 levels were on average 0.31 eV too low (28%), and its 0/−1 levels 0.13 eV too high (12%). On SiC those of a C adatom over a second-layer C, which may not be the measured centre, were 2.01 eV too high (62%). Against 46 measured levels of main-group defects in bulk crystals, placed in the middle of such stacks' channels, HSE06 gave a value for 43, and was 0.13 eV off on average (7% of the gap). That missed our marks, but beat predicting no change between like cases. Against 24 measured levels of transition metals placed likewise, HSE06 was 0.18 eV off on average (13% of the gap). That passed our check. Against 9 measured levels in insulators, which are less surely assigned, HSE06 gave a value for 7, and was 0.54 eV off on average (8% of the insulator's calculated gap), mostly too low. That missed our marks, but beat predicting no change between like cases. Against 36 measured valence offsets at insulators, HSE06 was 0.73 eV off on average (36% of their size), mostly too low. That missed our marks, but beat predicting no change between like cases. HSE06's isotropic hyperfine couplings were a median of 22% from 9 measured ones. That missed our marks, but beat predicting no change between like cases."], "members": [{"member": "0%: a vacancy of Si, 1.7 Å into the Si from interface 1, the upper (001) face of Si under SiO₂ (at Si85, which was bonded to four Si), from the valence edge of Si", "note": "In r²SCAN charge +1 lies 0.70 eV lower, by its relaxation alone, once the defect has moved to a site nearby, which isn't counted here. In HSE06's charge +2 and +1 a neighbouring O has moved into the vacant site and left its own, which makes another defect. So a level between such a charge and another joins two different defects. In HSE06 these atoms have left their sites in the clean stack, by up to 2.6 Å: in charge +1, O97; in charge 0, −1 and −2, O99. The energies and levels of such a charge include that rearrangement. A cell of twice the area moves HSE06's energy of charge −2 by +0.26 eV, so the values aren't converged to better than that.", "HSE06": 3.14, "HISS": 3.22, "r²SCAN": 3.35}, {"member": "48%: a vacancy of Si, 1.7 Å into the Si from interface 1, the upper (001) face of Si under SiO₂ (at Si85, which was bonded to four Si), from the valence edge of Si", "note": "In r²SCAN charge +1 lies 0.71 eV lower, by its relaxation alone, once the defect has moved to a site nearby, which isn't counted here. In r²SCAN charge −2 lies 0.50 eV lower, by its relaxation alone, once the defect has moved to a site nearby, which isn't counted here. In HSE06's charge +2 and +1 a neighbouring O has moved into the vacant site and left its own, which makes another defect. So a level between such a charge and another joins two different defects. In HSE06 these atoms have left their sites in the clean stack, by up to 4.2 Å: in charge +1, 0, −1 and −2, O97. The energies and levels of such a charge include that rearrangement. In charge −2 the atoms ended in different forms in HSE06 and r²SCAN, so part of their difference is one of structure. A cell of twice the area moves HSE06's energy of charge −2 by +0.21 eV, so the values aren't converged to better than that.", "HSE06": 3.14, "HISS": 3.22, "r²SCAN": 3.35}, {"member": "100%: a vacancy of Si, 1.7 Å into the Si from interface 1, the upper (001) face of Si under SiO₂ (at Si85, which was bonded to four Si), from the valence edge of Si", "note": "In r²SCAN charge +1 lies 0.70 eV lower, by its relaxation alone, once the defect has moved to a site nearby, which isn't counted here. In r²SCAN charge −2 lies 0.50 eV lower, by its relaxation alone, once the defect has moved to a site nearby, which isn't counted here. In HSE06's charge +2 and +1 a neighbouring O has moved into the vacant site and left its own, which makes another defect. So a level between such a charge and another joins two different defects. In HSE06 these atoms have left their sites in the clean stack, by up to 2.6 Å: in charge +1, O97; in charge 0, −1 and −2, O99. The energies and levels of such a charge include that rearrangement. In charge −2 the atoms ended in different forms in HSE06 and r²SCAN, so part of their difference is one of structure. A cell of twice the area moves HSE06's energy of charge −2 by +0.27 eV, so the values aren't converged to better than that.", "HSE06": 3.14, "HISS": 3.22, "r²SCAN": 3.34}], "agreement": {"margin": 0.05, "all methods": {"on_each_member's_sign": {"agree": 3, "disagree": 0}, "on_each_pair's_order": {"agree": 0, "disagree": 0, "too_close_to_tell": 3}}, "HISS against HSE06": {"on_each_member's_sign": {"agree": 3, "disagree": 0}, "on_each_pair's_order": {"agree": 0, "disagree": 0, "too_close_to_tell": 3}, "mean_difference": 0.08, "mean_absolute_difference_as_percent_of_the_mean_size": 2.5, "mean_absolute_difference_in_changes_between_members_as_percent_of_their_mean_size": null}, "r²SCAN against HSE06": {"on_each_member's_sign": {"agree": 3, "disagree": 0}, "on_each_pair's_order": {"agree": 0, "disagree": 0, "too_close_to_tell": 3}, "mean_difference": 0.207, "mean_absolute_difference_as_percent_of_the_mean_size": 6.6, "mean_absolute_difference_in_changes_between_members_as_percent_of_their_mean_size": null}}}, {"quantity": "the formation energy of charge 0, in eV, with atoms exchanged with their elements", "methods_and_checks": ["Plane-wave PAW DFT, with waves that fade out about a cutoff of 510 eV and end at 561, the one k-point (¼, ¼, ¼) and 0.01 eV of Gaussian smearing. The meta-GGA r²SCAN and the screened hybrid HSE06 each relaxed all the atoms, at a fixed lattice. Each cell is a periodic stack of 200 to 350 atoms or so, and a charge's images are corrected for in a model of layered dielectrics. Each charge has the lowest form that a search found near that site with the charge kept at the defect. Where a level lies outside the stack's gap, one of its charges is only metastable, and may lie several eV over a form that gives its carrier to the bands. A layer's band edges are calculated apart, in the same functional on a k-mesh, and lined up by the potential at its inner atoms. They are the bulk material's, and lack a thin layer's confinement, though a monolayer's are those of the lone sheet. A crystal's have r²SCAN's shift from spin–orbit coupling, which nothing else has, and a glass's lie in the tails of its bands. Against 10 measured levels of dangling bonds at Si and SiC under SiO₂, HSE06 was 0.58 eV off on average (28% of the gap). That failed our check, as it did no better between like cases than predicting no change. On Si its +1/0 levels were on average 0.31 eV too low (28%), and its 0/−1 levels 0.13 eV too high (12%). On SiC those of a C adatom over a second-layer C, which may not be the measured centre, were 2.01 eV too high (62%). Against 46 measured levels of main-group defects in bulk crystals, placed in the middle of such stacks' channels, HSE06 gave a value for 43, and was 0.13 eV off on average (7% of the gap). That missed our marks, but beat predicting no change between like cases. Against 24 measured levels of transition metals placed likewise, HSE06 was 0.18 eV off on average (13% of the gap). That passed our check. Against 9 measured levels in insulators, which are less surely assigned, HSE06 gave a value for 7, and was 0.54 eV off on average (8% of the insulator's calculated gap), mostly too low. That missed our marks, but beat predicting no change between like cases. Against 36 measured valence offsets at insulators, HSE06 was 0.73 eV off on average (36% of their size), mostly too low. That missed our marks, but beat predicting no change between like cases. HSE06's isotropic hyperfine couplings were a median of 22% from 9 measured ones. That missed our marks, but beat predicting no change between like cases."], "members": [{"member": "0%: a vacancy of Si, 1.7 Å into the Si from interface 1, the upper (001) face of Si under SiO₂ (at Si85, which was bonded to four Si), from the valence edge of Si", "note": "In r²SCAN charge +1 lies 0.70 eV lower, by its relaxation alone, once the defect has moved to a site nearby, which isn't counted here. In HSE06's charge +2 and +1 a neighbouring O has moved into the vacant site and left its own, which makes another defect. So a level between such a charge and another joins two different defects. In HSE06 these atoms have left their sites in the clean stack, by up to 2.6 Å: in charge +1, O97; in charge 0, −1 and −2, O99. The energies and levels of such a charge include that rearrangement. A cell of twice the area moves HSE06's energy of charge −2 by +0.26 eV, so the values aren't converged to better than that.", "HSE06": 3.53, "HISS": 3.95, "r²SCAN": 3.39}, {"member": "48%: a vacancy of Si, 1.7 Å into the Si from interface 1, the upper (001) face of Si under SiO₂ (at Si85, which was bonded to four Si), from the valence edge of Si", "note": "In r²SCAN charge +1 lies 0.71 eV lower, by its relaxation alone, once the defect has moved to a site nearby, which isn't counted here. In r²SCAN charge −2 lies 0.50 eV lower, by its relaxation alone, once the defect has moved to a site nearby, which isn't counted here. In HSE06's charge +2 and +1 a neighbouring O has moved into the vacant site and left its own, which makes another defect. So a level between such a charge and another joins two different defects. In HSE06 these atoms have left their sites in the clean stack, by up to 4.2 Å: in charge +1, 0, −1 and −2, O97. The energies and levels of such a charge include that rearrangement. In charge −2 the atoms ended in different forms in HSE06 and r²SCAN, so part of their difference is one of structure. A cell of twice the area moves HSE06's energy of charge −2 by +0.21 eV, so the values aren't converged to better than that.", "HSE06": 2.99, "HISS": 3.38, "r²SCAN": 2.93}, {"member": "100%: a vacancy of Si, 1.7 Å into the Si from interface 1, the upper (001) face of Si under SiO₂ (at Si85, which was bonded to four Si), from the valence edge of Si", "note": "In r²SCAN charge +1 lies 0.70 eV lower, by its relaxation alone, once the defect has moved to a site nearby, which isn't counted here. In r²SCAN charge −2 lies 0.50 eV lower, by its relaxation alone, once the defect has moved to a site nearby, which isn't counted here. In HSE06's charge +2 and +1 a neighbouring O has moved into the vacant site and left its own, which makes another defect. So a level between such a charge and another joins two different defects. In HSE06 these atoms have left their sites in the clean stack, by up to 2.6 Å: in charge +1, O97; in charge 0, −1 and −2, O99. The energies and levels of such a charge include that rearrangement. In charge −2 the atoms ended in different forms in HSE06 and r²SCAN, so part of their difference is one of structure. A cell of twice the area moves HSE06's energy of charge −2 by +0.27 eV, so the values aren't converged to better than that.", "HSE06": 3.51, "HISS": 3.92, "r²SCAN": 3.38}], "agreement": {"margin": 0.05, "all methods": {"on_each_member's_sign": {"agree": 3, "disagree": 0}, "on_each_pair's_order": {"agree": 2, "disagree": 0, "too_close_to_tell": 1}}, "HISS against HSE06": {"on_each_member's_sign": {"agree": 3, "disagree": 0}, "on_each_pair's_order": {"agree": 2, "disagree": 0, "too_close_to_tell": 1}, "mean_difference": 0.407, "mean_absolute_difference_as_percent_of_the_mean_size": 12.2, "mean_absolute_difference_in_changes_between_members_as_percent_of_their_mean_size": 5.6}, "r²SCAN against HSE06": {"on_each_member's_sign": {"agree": 3, "disagree": 0}, "on_each_pair's_order": {"agree": 2, "disagree": 0, "too_close_to_tell": 1}, "mean_difference": -0.11, "mean_absolute_difference_as_percent_of_the_mean_size": 3.3, "mean_absolute_difference_in_changes_between_members_as_percent_of_their_mean_size": 14.8}}}, {"quantity": "the formation energy of charge −1, in eV, with atoms exchanged with their elements and the Fermi level at the valence edge that each member names", "methods_and_checks": ["Plane-wave PAW DFT, with waves that fade out about a cutoff of 510 eV and end at 561, the one k-point (¼, ¼, ¼) and 0.01 eV of Gaussian smearing. The meta-GGA r²SCAN and the screened hybrid HSE06 each relaxed all the atoms, at a fixed lattice. Each cell is a periodic stack of 200 to 350 atoms or so, and a charge's images are corrected for in a model of layered dielectrics. Each charge has the lowest form that a search found near that site with the charge kept at the defect. Where a level lies outside the stack's gap, one of its charges is only metastable, and may lie several eV over a form that gives its carrier to the bands. A layer's band edges are calculated apart, in the same functional on a k-mesh, and lined up by the potential at its inner atoms. They are the bulk material's, and lack a thin layer's confinement, though a monolayer's are those of the lone sheet. A crystal's have r²SCAN's shift from spin–orbit coupling, which nothing else has, and a glass's lie in the tails of its bands. Against 10 measured levels of dangling bonds at Si and SiC under SiO₂, HSE06 was 0.58 eV off on average (28% of the gap). That failed our check, as it did no better between like cases than predicting no change. On Si its +1/0 levels were on average 0.31 eV too low (28%), and its 0/−1 levels 0.13 eV too high (12%). On SiC those of a C adatom over a second-layer C, which may not be the measured centre, were 2.01 eV too high (62%). Against 46 measured levels of main-group defects in bulk crystals, placed in the middle of such stacks' channels, HSE06 gave a value for 43, and was 0.13 eV off on average (7% of the gap). That missed our marks, but beat predicting no change between like cases. Against 24 measured levels of transition metals placed likewise, HSE06 was 0.18 eV off on average (13% of the gap). That passed our check. Against 9 measured levels in insulators, which are less surely assigned, HSE06 gave a value for 7, and was 0.54 eV off on average (8% of the insulator's calculated gap), mostly too low. That missed our marks, but beat predicting no change between like cases. Against 36 measured valence offsets at insulators, HSE06 was 0.73 eV off on average (36% of their size), mostly too low. That missed our marks, but beat predicting no change between like cases. HSE06's isotropic hyperfine couplings were a median of 22% from 9 measured ones. That missed our marks, but beat predicting no change between like cases."], "members": [{"member": "0%: a vacancy of Si, 1.7 Å into the Si from interface 1, the upper (001) face of Si under SiO₂ (at Si85, which was bonded to four Si), from the valence edge of Si", "note": "In r²SCAN charge +1 lies 0.70 eV lower, by its relaxation alone, once the defect has moved to a site nearby, which isn't counted here. In HSE06's charge +2 and +1 a neighbouring O has moved into the vacant site and left its own, which makes another defect. So a level between such a charge and another joins two different defects. In HSE06 these atoms have left their sites in the clean stack, by up to 2.6 Å: in charge +1, O97; in charge 0, −1 and −2, O99. The energies and levels of such a charge include that rearrangement. A cell of twice the area moves HSE06's energy of charge −2 by +0.26 eV, so the values aren't converged to better than that.", "HSE06": 4.18, "HISS": 4.78, "r²SCAN": 3.78}, {"member": "48%: a vacancy of Si, 1.7 Å into the Si from interface 1, the upper (001) face of Si under SiO₂ (at Si85, which was bonded to four Si), from the valence edge of Si", "note": "In r²SCAN charge +1 lies 0.71 eV lower, by its relaxation alone, once the defect has moved to a site nearby, which isn't counted here. In r²SCAN charge −2 lies 0.50 eV lower, by its relaxation alone, once the defect has moved to a site nearby, which isn't counted here. In HSE06's charge +2 and +1 a neighbouring O has moved into the vacant site and left its own, which makes another defect. So a level between such a charge and another joins two different defects. In HSE06 these atoms have left their sites in the clean stack, by up to 4.2 Å: in charge +1, 0, −1 and −2, O97. The energies and levels of such a charge include that rearrangement. In charge −2 the atoms ended in different forms in HSE06 and r²SCAN, so part of their difference is one of structure. A cell of twice the area moves HSE06's energy of charge −2 by +0.21 eV, so the values aren't converged to better than that.", "HSE06": 4.33, "HISS": 4.91, "r²SCAN": 3.97}, {"member": "100%: a vacancy of Si, 1.7 Å into the Si from interface 1, the upper (001) face of Si under SiO₂ (at Si85, which was bonded to four Si), from the valence edge of Si", "note": "In r²SCAN charge +1 lies 0.70 eV lower, by its relaxation alone, once the defect has moved to a site nearby, which isn't counted here. In r²SCAN charge −2 lies 0.50 eV lower, by its relaxation alone, once the defect has moved to a site nearby, which isn't counted here. In HSE06's charge +2 and +1 a neighbouring O has moved into the vacant site and left its own, which makes another defect. So a level between such a charge and another joins two different defects. In HSE06 these atoms have left their sites in the clean stack, by up to 2.6 Å: in charge +1, O97; in charge 0, −1 and −2, O99. The energies and levels of such a charge include that rearrangement. In charge −2 the atoms ended in different forms in HSE06 and r²SCAN, so part of their difference is one of structure. A cell of twice the area moves HSE06's energy of charge −2 by +0.27 eV, so the values aren't converged to better than that.", "HSE06": 4.16, "HISS": 4.76, "r²SCAN": 3.76}], "agreement": {"margin": 0.05, "all methods": {"on_each_member's_sign": {"agree": 3, "disagree": 0}, "on_each_pair's_order": {"agree": 2, "disagree": 0, "too_close_to_tell": 1}}, "HISS against HSE06": {"on_each_member's_sign": {"agree": 3, "disagree": 0}, "on_each_pair's_order": {"agree": 2, "disagree": 0, "too_close_to_tell": 1}, "mean_difference": 0.593, "mean_absolute_difference_as_percent_of_the_mean_size": 14.0, "mean_absolute_difference_in_changes_between_members_as_percent_of_their_mean_size": 11.8}, "r²SCAN against HSE06": {"on_each_member's_sign": {"agree": 3, "disagree": 0}, "on_each_pair's_order": {"agree": 2, "disagree": 0, "too_close_to_tell": 1}, "mean_difference": -0.387, "mean_absolute_difference_as_percent_of_the_mean_size": 9.2, "mean_absolute_difference_in_changes_between_members_as_percent_of_their_mean_size": 23.5}}}, {"quantity": "the formation energy of charge −2, in eV, with atoms exchanged with their elements and the Fermi level at the valence edge that each member names", "methods_and_checks": ["Plane-wave PAW DFT, with waves that fade out about a cutoff of 510 eV and end at 561, the one k-point (¼, ¼, ¼) and 0.01 eV of Gaussian smearing. The meta-GGA r²SCAN and the screened hybrid HSE06 each relaxed all the atoms, at a fixed lattice. Each cell is a periodic stack of 200 to 350 atoms or so, and a charge's images are corrected for in a model of layered dielectrics. Each charge has the lowest form that a search found near that site with the charge kept at the defect. Where a level lies outside the stack's gap, one of its charges is only metastable, and may lie several eV over a form that gives its carrier to the bands. A layer's band edges are calculated apart, in the same functional on a k-mesh, and lined up by the potential at its inner atoms. They are the bulk material's, and lack a thin layer's confinement, though a monolayer's are those of the lone sheet. A crystal's have r²SCAN's shift from spin–orbit coupling, which nothing else has, and a glass's lie in the tails of its bands. Against 10 measured levels of dangling bonds at Si and SiC under SiO₂, HSE06 was 0.58 eV off on average (28% of the gap). That failed our check, as it did no better between like cases than predicting no change. On Si its +1/0 levels were on average 0.31 eV too low (28%), and its 0/−1 levels 0.13 eV too high (12%). On SiC those of a C adatom over a second-layer C, which may not be the measured centre, were 2.01 eV too high (62%). Against 46 measured levels of main-group defects in bulk crystals, placed in the middle of such stacks' channels, HSE06 gave a value for 43, and was 0.13 eV off on average (7% of the gap). That missed our marks, but beat predicting no change between like cases. Against 24 measured levels of transition metals placed likewise, HSE06 was 0.18 eV off on average (13% of the gap). That passed our check. Against 9 measured levels in insulators, which are less surely assigned, HSE06 gave a value for 7, and was 0.54 eV off on average (8% of the insulator's calculated gap), mostly too low. That missed our marks, but beat predicting no change between like cases. Against 36 measured valence offsets at insulators, HSE06 was 0.73 eV off on average (36% of their size), mostly too low. That missed our marks, but beat predicting no change between like cases. HSE06's isotropic hyperfine couplings were a median of 22% from 9 measured ones. That missed our marks, but beat predicting no change between like cases."], "members": [{"member": "0%: a vacancy of Si, 1.7 Å into the Si from interface 1, the upper (001) face of Si under SiO₂ (at Si85, which was bonded to four Si), from the valence edge of Si", "note": "In r²SCAN charge +1 lies 0.70 eV lower, by its relaxation alone, once the defect has moved to a site nearby, which isn't counted here. In HSE06's charge +2 and +1 a neighbouring O has moved into the vacant site and left its own, which makes another defect. So a level between such a charge and another joins two different defects. In HSE06 these atoms have left their sites in the clean stack, by up to 2.6 Å: in charge +1, O97; in charge 0, −1 and −2, O99. The energies and levels of such a charge include that rearrangement. A cell of twice the area moves HSE06's energy of charge −2 by +0.26 eV, so the values aren't converged to better than that.", "HSE06": 5.36, "HISS": 6.32, "r²SCAN": 4.71}, {"member": "48%: a vacancy of Si, 1.7 Å into the Si from interface 1, the upper (001) face of Si under SiO₂ (at Si85, which was bonded to four Si), from the valence edge of Si", "note": "In r²SCAN charge +1 lies 0.71 eV lower, by its relaxation alone, once the defect has moved to a site nearby, which isn't counted here. In r²SCAN charge −2 lies 0.50 eV lower, by its relaxation alone, once the defect has moved to a site nearby, which isn't counted here. In HSE06's charge +2 and +1 a neighbouring O has moved into the vacant site and left its own, which makes another defect. So a level between such a charge and another joins two different defects. In HSE06 these atoms have left their sites in the clean stack, by up to 4.2 Å: in charge +1, 0, −1 and −2, O97. The energies and levels of such a charge include that rearrangement. In charge −2 the atoms ended in different forms in HSE06 and r²SCAN, so part of their difference is one of structure. A cell of twice the area moves HSE06's energy of charge −2 by +0.21 eV, so the values aren't converged to better than that.", "HSE06": 5.47, "HISS": 6.45, "r²SCAN": 5.18}, {"member": "100%: a vacancy of Si, 1.7 Å into the Si from interface 1, the upper (001) face of Si under SiO₂ (at Si85, which was bonded to four Si), from the valence edge of Si", "note": "In r²SCAN charge +1 lies 0.70 eV lower, by its relaxation alone, once the defect has moved to a site nearby, which isn't counted here. In r²SCAN charge −2 lies 0.50 eV lower, by its relaxation alone, once the defect has moved to a site nearby, which isn't counted here. In HSE06's charge +2 and +1 a neighbouring O has moved into the vacant site and left its own, which makes another defect. So a level between such a charge and another joins two different defects. In HSE06 these atoms have left their sites in the clean stack, by up to 2.6 Å: in charge +1, O97; in charge 0, −1 and −2, O99. The energies and levels of such a charge include that rearrangement. In charge −2 the atoms ended in different forms in HSE06 and r²SCAN, so part of their difference is one of structure. A cell of twice the area moves HSE06's energy of charge −2 by +0.27 eV, so the values aren't converged to better than that.", "HSE06": 5.34, "HISS": 6.29, "r²SCAN": 5.16}], "agreement": {"margin": 0.05, "all methods": {"on_each_member's_sign": {"agree": 3, "disagree": 0}, "on_each_pair's_order": {"agree": 1, "disagree": 0, "too_close_to_tell": 2}}, "HISS against HSE06": {"on_each_member's_sign": {"agree": 3, "disagree": 0}, "on_each_pair's_order": {"agree": 2, "disagree": 0, "too_close_to_tell": 1}, "mean_difference": 0.963, "mean_absolute_difference_as_percent_of_the_mean_size": 17.9, "mean_absolute_difference_in_changes_between_members_as_percent_of_their_mean_size": 23.1}, "r²SCAN against HSE06": {"on_each_member's_sign": {"agree": 3, "disagree": 0}, "on_each_pair's_order": {"agree": 1, "disagree": 0, "too_close_to_tell": 2}, "mean_difference": -0.373, "mean_absolute_difference_as_percent_of_the_mean_size": 6.9, "mean_absolute_difference_in_changes_between_members_as_percent_of_their_mean_size": 361.5}}}]}